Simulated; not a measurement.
{"formula": "BaZn2GaP", "space_group": "I4mm", "property": "plasma frequency and Fermi velocity", "method": {"name": "r²SCAN", "program": "The DFT code and BoltzTraP2 26.3.1", "known_error": "In our tests on 28 metals, its plasma frequencies missed the measured ones by 13% in the median and were mostly too high, most of all in the magnets Fe and FeSn, at 1.7 and 2.6 times the measured."}, "notes": ["BoltzTraP2 interpolated the bands from 180 irreducible k-points. The sums over the Fermi surface are at 300 K, without spin–orbit coupling. The plasma frequency is Drude's, unscreened. All electrons are taken to have one mean free path λ, which isn't calculated. Correlations that make electrons heavier are left out."], "structure": {"cell": {"a": 4.531, "c": 10.175}, "sites": [["Ba", "2a", 0, 0, 0], ["Zn", "4b", 0, 0.5, 0.2494], ["Ga", "2a", 0, 0, 0.3627], ["P", "2a", 0, 0, 0.6043]], "relaxed_in": "r²SCAN", "starting_structure": "a calculated one from the Open Quantum Materials Database"}, "values": {"plasma_frequency_eV": 3.13, "rms_fermi_velocity_1e5_m_per_s": 7.09, "resistivity_times_mean_free_path_1e-16_ohm_m2": 37.1, "lowest_plasma_frequency_eV": 2.38, "highest_plasma_frequency_eV": 3.44, "resistivity_times_mean_free_path_along_best_axis_1e-16_ohm_m2": 31.6, "resistivity_times_mean_free_path_along_worst_axis_1e-16_ohm_m2": 57.1}, "ground_state": {"method": "r²SCAN", "program": "dft", "energy_above_hull_meV_per_atom": 109, "magnetic_order": "none"}, "notes_on_the_results": {"notes": ["The plasma frequency is 3.44 eV in the ab plane and 2.38 along c, with a root mean square of 3.13. On their own k-mesh, these sums have 0.16 states per eV and atom at the Fermi level.", "The resistivity times λ is 31.6 × 10⁻¹⁶ Ω m² in the ab plane and 57.1 along c, with a harmonic mean of 37.1."]}, "run_times": {"this_property": ["r²SCAN single point with band energies, 3 runs (5 atoms, 432 k-points): from 11 s (bands at 84 k-points) to 52 s (bands at 320 k-points) on 4 vCPUs, summing to 1.7 min.", "BoltzTraP2, band interpolation and Boltzmann transport, 2 runs (5 atoms, 3 bands): 6 s (84 irreducible k-points) and 6 s (180 irreducible k-points) on 4 vCPUs (AMD EPYC).", "Together these used 7.6 vCPU-minutes."]}}